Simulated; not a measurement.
{"formula": "GeF3", "space_group": "Fm-3m", "property": "surface energy and band edges", "of": {"face": "(1 1 1)", "termination": "half a plane of Ge, with 3 F at 1.28 Å beneath it as cut"}, "method": {"name": "r²SCAN on a slab", "program": "dft"}, "notes": ["The cut leaves half of one plane on each side, and a face that ends in a whole plane can have very different values.", "The cut breaks 10.7 Ge–F (2.22 Å) bonds per nm², for the two new faces together.", "The slab is bare and stoichiometric. A learned potential (PET-OMat) chose its cut and starting positions, from which r²SCAN relaxed it, with its middle held.", "The remaining notes are on the crystal's structure and ground state.", "The gap of a halide in r²SCAN is typically 25 to 35% too narrow, by our tests."], "caution": "Some of these results are doubtful; see the notes after them.", "structure": {"cell": {"a": 8.053}, "sites": [["Ge", "4a", 0, 0, 0], ["Ge", "4b", 0.5, 0.5, 0.5], ["F", "24e", 0.2241, 0, 0]], "relaxed_in": "r²SCAN", "starting_structure": "a calculated one, made by putting other elements into a structure from the Materials Project or the Crystallography Open Database and relaxing it with the learned potential PET-OMat", "slab": {"atoms": 80, "thickness_A": 23.2, "surface_cell": {"a": 5.69, "b": 9.86, "gamma": 90.0}}}, "values": {"surface_energy_J_per_m2": null, "ionisation_energy_eV": null, "electron_affinity_eV": null}, "ground_state": {"method": "r²SCAN", "program": "dft", "energy_above_hull_meV_per_atom": 34, "magnetic_order": "none"}, "notes_on_the_results": {"notes": ["More than 3.5 Å below the face, neighbouring atoms move 0.5 Å against each other as the slab relaxes, so it may no longer be a piece of this crystal. So its figures are unreliable, and none is given as a value.", "The remaining notes are on the crystal's structure and ground state.", "Only estimates put some other structures of this formula higher, so one may still be lower. They rest partly on a stored DFT result in the DFT code's r²SCAN+rVV10, shifted by a fit to the scale of the DFT code's r²SCAN, and partly on a structure that a learned potential relaxed, and DFT didn't."], "on_the_method": {"known_error": "None applies, since it gives no value."}}, "run_times": {"this_property": ["The learned potential PET-OMat, first guess at the structure, which DFT may not use (8 atoms): 10 s on 4 vCPUs (AMD EPYC).", "The learned potential PET-OMat, screening and relaxations of candidate slabs, 3 runs (at most 128 atoms): from 3.8 min (1 face) to 13 min (7 faces) on 16 vCPUs (AMD EPYC), summing to 21 min.", "r²SCAN relaxation in a fixed cell (24 atoms, 9 k-points, cell with vacuum, 6 steps): 21 s on 4 vCPUs (AMD EPYC).", "r²SCAN relaxation in a fixed cell, 7 runs (cell with vacuum): from 14 s (40 atoms, 9 k-points, 8 steps) to 48 s (80 atoms, 6 k-points, 14 steps) on 16 vCPUs (AMD EPYC), summing to 3.3 min.", "r²SCAN single point, 7 runs: from 6 s (8 atoms, 96 k-points) to 35 s (40 atoms, 16 k-points, cell with vacuum) on 4 vCPUs, summing to 2.0 min.", "r²SCAN single point, 6 runs (cell with vacuum): from 16 s (48 atoms, 12 k-points) to 30 s (72 atoms, 9 k-points) on 16 vCPUs (AMD EPYC), summing to 2.2 min.", "r²SCAN single point with band energies, 4 runs (cell with vacuum): from 22 s (40 atoms, 16 k-points, bands at 17 k-points) to 61 s (80 atoms, 12 k-points, bands at 18 k-points) on 16 vCPUs (AMD EPYC), summing to 3.0 min.", "r²SCAN single point with band energies (8 atoms, 4×4×4 k-mesh, bands at 1 k-point): 5 s on 4 vCPUs (AMD EPYC).", "HSE06 single point (8 atoms, 4×4×4 k-mesh): 7 s on 16 vCPUs (AMD EPYC).", "HSE06 single point, 2 runs (cell with vacuum): 21 s (24 atoms, 9 k-points) and 56 s (48 atoms, 4 k-points) on 16 vCPUs (AMD EPYC).", "Together these used 8.3 vCPU-hours.", "These runs were for 4 cuts of its faces together."]}}